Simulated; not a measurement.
{"formula": "Cd3ZnO4", "space_group": "Pmn2_1", "property": "Bader charges", "method": {"name": "r²SCAN, with Bader's analysis of the density", "program": "our DFT code", "known_error": "In our tests on over 100 crystals, our DFT code's and VASP's mean charges of an element differed by 0.01 e in the median, and by about 0.3 e at most, in perchlorates, where our DFT code's match a calculation with all the electrons."}, "notes": ["A Bader charge is not an oxidation state: in a salt it's usually smaller, and in an alloy it also counts how the atoms share the space.", "Our own script averages the atoms' charges, and gives any maximum of the density on a bond between two like atoms of a non-metal or metalloid to those atoms.", "The remaining notes are on the crystal's structure and ground state.", "The gap of an oxide of Zn, Cd, In or tetravalent Sn in r²SCAN is often half the real one."], "values": {"mean_charges_e": {"Cd": 1.21, "Zn": 1.28, "O": -1.23}, "mean_basin_volumes_Å3": {"Cd": 17.2, "Zn": 11.0, "O": 14.3}}, "structure": {"cell": {"a": 7.052, "b": 6.117, "c": 5.57}, "sites": [["Cd", "2a", 0, 0.1581, 0], ["Cd", "4b", 0.2477, 0.3307, 0.498], ["Zn", "2a", 0, 0.8292, 0.4963], ["O", "2a", 0, 0.1361, 0.6028], ["O", "2a", 0, 0.8259, 0.1433], ["O", "4b", 0.233, 0.6771, 0.6003]], "relaxed_in": "r²SCAN", "starting_structure": "a calculated one from the Alexandria database"}, "ground_state": {"method": "r²SCAN", "program": "our DFT code", "energy_above_hull_meV_per_atom": 62, "magnetic_order": "none"}, "run_times": {"this_property": ["Our DFT code, r²SCAN single point with Bader charges (16 atoms, 160 k-points): 25 s on 4 vCPUs (AMD EPYC)."]}}